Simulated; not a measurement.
{"material": "P-6m2 WC(10-10) on P4₂/mnm IrO₂(110)", "family": "joints between two conductors", "design": {"substrate": "IrO2", "film": "WC", "fit": 1}, "method": "One abrupt interface between two stoichiometric slabs in vacuum, at 0 K, with the film strained to the substrate. Indices are on the axes of each space group's standard setting. Each crystal was relaxed beforehand in r²SCAN+rVV10 in VASP. The learned potential PET-MAD ranked its faces and endings, and with D3 chose the arrangement, and but for magnetic metals and some other magnets set the film's thinning and inner displacements and each slab's far face, which DFT holds as they are. r²SCAN+rVV10 in our DFT code (PAW, 480 eV, dipole correction) relaxed up to 6 Å on each side of the interface, and the same atoms of each slab alone, for up to three pairs of endings. The values are those of the pair with the highest work of separation less the cost of its two cuts, which is the potential's less what the bare slabs gain in DFT.", "check_against_measurements": {"summary": "The works were compared with published values for 30 pairs. The 6 pairs of solid elements, whose values rest on estimated surface energies, were 0.27 J/m² off (root mean square), but the 24 of a metal on a carbide, nitride or boride, mostly measured as liquid drops and then raised by 28% (the median by which the solid metals' calculated surface energies exceed their liquids' measured surface tensions), were 1.3 J/m² too high on average, and their differences hardly beat predicting none (1.15 against 1.26 J/m²). The work functions of 41 faces, nearly all of elements, were 0.31 eV off, and 0.11 eV too low on average. Works between other compounds, and the distance, are unchecked. About a fifth of the library was added after this comparison: most of its magnets, ordered alloys and semimetals, every crystal of over 24 atoms, and those with Pr, Nd or a noble gas.", "properties": {"work of separation": {"bar": "missed, with an error in a change of 1.18 J/m², against a bar of 0.45 and 1.44 for predicting no change", "least_change_taken_as_resolved": "1.45 J/m²"}, "contact potential": {"bar": "missed, with an error in a change of 0.41 eV, against a bar of 0.30 and 0.82 for predicting no change", "least_change_taken_as_resolved": "0.45 eV"}}}, "warnings": ["Nothing tests whether the two crystals would react, or whether this interface could be grown. Other faces, endings or oxygen contents can give very different values."], "substrate": {"formula": "IrO2", "space_group": "P4_2/mnm", "lattice_lengths_A": [4.47, 4.47, 3.159], "face": "(110)", "cells_in_the_ending": 1, "outer_planes_before_relaxing": "O, Ir₂O₂ at 1.2 Å, O at 2.4 Å", "bare_work_function_eV": 6.04}, "film": {"formula": "WC", "space_group": "P-6m2", "lattice_lengths_A": [2.905, 2.905, 2.833], "face": "(10-10)", "cells_in_the_ending": 1, "outer_planes_before_relaxing": "C, W at 0.8 Å, C at 2.5 Å", "note": "The lattice lengths are the unstrained crystal's, and the bare levels the strained film's.", "bare_work_function_eV": 5.52}, "fit": "5 cells of WC(10-10) on 2 of IrO₂(110), with [1-21-6] along [001], in 39.9 Å² and 98 atoms; the film is strained by −0.2% and −2.7% in the plane and +0.9% along its normal", "values": {"work_of_separation_J_per_m2": 2.31, "shortest_distance_across_A": 1.45, "contact_potential_eV": -0.51}, "standard_errors": {}, "definitions": {"work_of_separation_J_per_m2": "The energy to part the interface into two relaxed slabs, with the film still strained.", "shortest_distance_across_A": "The shortest distance between an atom of the substrate and one of the film.", "contact_potential_eV": "The film's work function less the substrate's, on the bare faces that join."}, "search": ["the learned potential PET-MAD, with D3's dispersion, relaxed 32 placings, and has a work of separation of 1.94 J/m² for this one", "IrO₂ ends, before relaxing and in one cell of its face, in O, Ir₂O₂ at 1.2 Å, O at 2.4 Å", "WC ends, before relaxing and in one cell of its face, in C, W at 0.8 Å, C at 2.5 Å"], "other_endings": [], "bonding": "shortest distance across 1.45 Å (C–O, the film's atom first); contacts within 1.17 times their covalent radii and 0.7 Å of both atoms' shortest: C–O 2.5 per nm² at 1.45 Å, W–O 2.5 per nm² at 2.11 Å, C–Ir 5.0 per nm² at 2.12–2.22 Å", "structure": {"cell_A": [[6.318, 0.0, 0.0], [0.0, 6.322, 0.0], [0.0, 0.0, 38.4]], "symbols": "O Ir Ir O O O O Ir Ir O O O O Ir Ir O O O O Ir Ir O O O O Ir Ir O O O O Ir Ir O O O O Ir Ir O O O O Ir Ir O O O W C W C W C W C W C W C W C W C W C W C W C W C W C W C W C W C W C W C W C W C W C W C W C W C W C", "substrate_atoms": 48, "positions_from_the_learned_potential_A": [[6.32, 0.02, 7.22], [6.32, 3.18, 8.46], [1.58, 0.02, 8.37], [1.58, 1.98, 8.34], [1.58, 4.38, 8.33], [6.32, 0.01, 9.62], [6.32, 3.14, 10.37], [0.0, 6.32, 11.57], [1.58, 3.16, 11.57], [1.58, 5.11, 11.56], [1.58, 1.21, 11.57], [0.0, 3.16, 12.79], [0.0, 0.0, 13.53], [0.01, 3.16, 14.72], [1.58, 6.32, 14.78], [1.58, 1.94, 14.74], [1.58, 4.38, 14.71], [6.32, 6.27, 16.02], [0.03, 3.21, 16.64], [6.31, 0.07, 18.16], [1.56, 3.16, 17.87], [1.54, 5.12, 17.98], [1.58, 1.22, 17.95], [6.2, 3.11, 19.0], [3.16, 0.02, 7.22], [3.16, 3.18, 8.46], [4.74, 0.02, 8.37], [4.74, 1.98, 8.34], [4.74, 4.38, 8.33], [3.16, 0.01, 9.62], [3.16, 3.14, 10.37], [3.16, 6.32, 11.57], [4.74, 3.16, 11.57], [4.74, 5.11, 11.56], [4.74, 1.21, 11.57], [3.16, 3.16, 12.79], [3.16, 0.0, 13.53], [3.15, 3.16, 14.73], [4.74, 6.32, 14.78], [4.74, 1.95, 14.76], [4.74, 4.37, 14.74], [3.16, 6.32, 16.01], [3.12, 3.21, 16.66], [3.13, 6.31, 18.1], [4.75, 3.19, 17.78], [4.74, 5.13, 18.02], [4.71, 1.23, 17.88], [3.35, 3.09, 19.15], [3.23, 4.15, 31.18], [2.6, 6.04, 30.42], [3.86, 5.41, 28.72], [1.96, 4.78, 27.85], [3.23, 4.15, 26.17], [2.6, 6.05, 25.31], [3.88, 5.42, 23.62], [1.99, 4.8, 22.81], [3.23, 4.17, 21.12], [2.69, 6.07, 20.17], [4.49, 0.35, 31.18], [3.86, 2.25, 30.42], [5.12, 1.62, 28.72], [3.23, 0.99, 27.85], [4.49, 0.36, 26.17], [3.86, 2.25, 25.31], [5.12, 1.61, 23.62], [3.24, 0.99, 22.76], [4.5, 0.37, 21.04], [3.74, 2.33, 20.31], [5.76, 2.88, 31.18], [5.12, 4.78, 30.42], [0.07, 4.15, 28.72], [4.49, 3.52, 27.85], [5.76, 2.88, 26.17], [5.13, 4.78, 25.31], [0.07, 4.15, 23.61], [4.49, 3.49, 22.8], [5.79, 2.85, 21.01], [5.15, 4.79, 20.69], [0.7, 5.41, 31.18], [0.07, 0.99, 30.42], [1.33, 0.36, 28.72], [5.75, 6.04, 27.85], [0.7, 5.41, 26.17], [0.07, 0.99, 25.31], [1.34, 0.35, 23.62], [5.77, 6.06, 22.79], [0.74, 5.42, 21.07], [0.08, 0.87, 20.19], [1.97, 1.62, 31.18], [1.33, 3.52, 30.42], [2.6, 2.88, 28.72], [0.7, 2.25, 27.85], [1.97, 1.62, 26.17], [1.34, 3.52, 25.31], [2.59, 2.88, 23.63], [0.67, 2.23, 22.79], [1.93, 1.57, 21.11], [1.38, 3.49, 20.7]], "relaxed_positions_A": [[6.32, 0.02, 7.22], [6.32, 3.18, 8.46], [1.58, 0.02, 8.37], [1.58, 1.98, 8.34], [1.58, 4.38, 8.33], [6.32, 0.01, 9.62], [6.32, 3.14, 10.37], [0.0, 6.32, 11.57], [1.58, 3.16, 11.57], [1.58, 5.11, 11.56], [1.58, 1.21, 11.57], [0.0, 3.16, 12.79], [0.0, 0.0, 13.53], [0.01, 3.17, 14.71], [1.58, 6.32, 14.78], [1.58, 1.95, 14.74], [1.58, 4.37, 14.71], [6.31, 6.27, 16.02], [0.04, 3.22, 16.62], [6.31, 0.06, 18.11], [1.56, 3.15, 17.86], [1.54, 5.11, 17.96], [1.58, 1.22, 17.92], [6.21, 3.06, 18.97], [3.16, 0.02, 7.22], [3.16, 3.18, 8.46], [4.74, 0.02, 8.37], [4.74, 1.98, 8.34], [4.74, 4.38, 8.33], [3.16, 0.01, 9.62], [3.16, 3.14, 10.37], [3.16, 6.32, 11.57], [4.74, 3.16, 11.57], [4.74, 5.11, 11.56], [4.74, 1.21, 11.57], [3.16, 3.16, 12.79], [3.16, 0.0, 13.53], [3.15, 3.16, 14.72], [4.74, 6.32, 14.78], [4.74, 1.95, 14.75], [4.74, 4.37, 14.73], [3.16, 6.32, 15.99], [3.12, 3.21, 16.65], [3.12, 6.3, 18.09], [4.75, 3.18, 17.76], [4.72, 5.11, 18.0], [4.71, 1.23, 17.87], [3.36, 3.03, 19.12], [3.27, 4.14, 31.15], [2.63, 6.04, 30.39], [3.9, 5.4, 28.69], [2.0, 4.77, 27.82], [3.27, 4.14, 26.14], [2.64, 6.04, 25.29], [3.9, 5.41, 23.61], [2.01, 4.79, 22.76], [3.27, 4.17, 21.11], [2.73, 6.06, 20.16], [4.53, 0.35, 31.15], [3.9, 2.24, 30.39], [5.16, 1.61, 28.69], [3.26, 0.98, 27.82], [4.53, 0.35, 26.14], [3.9, 2.24, 25.29], [5.16, 1.61, 23.6], [3.27, 0.98, 22.73], [4.53, 0.35, 21.04], [3.78, 2.33, 20.32], [5.79, 2.88, 31.15], [5.16, 4.77, 30.39], [0.11, 4.14, 28.69], [4.53, 3.51, 27.82], [5.79, 2.88, 26.14], [5.16, 4.77, 25.29], [0.11, 4.14, 23.61], [4.54, 3.5, 22.77], [5.79, 2.86, 21.02], [5.17, 4.79, 20.57], [0.74, 5.4, 31.15], [0.11, 0.98, 30.39], [1.37, 0.35, 28.69], [5.79, 6.04, 27.82], [0.74, 5.4, 26.14], [0.11, 0.98, 25.29], [1.37, 0.35, 23.6], [5.79, 6.04, 22.76], [0.74, 5.39, 21.05], [0.1, 0.86, 20.18], [2.0, 1.61, 31.15], [1.37, 3.51, 30.39], [2.63, 2.88, 28.69], [0.74, 2.24, 27.82], [2.0, 1.61, 26.14], [1.37, 3.51, 25.29], [2.63, 2.87, 23.61], [0.72, 2.24, 22.75], [1.96, 1.58, 21.06], [1.4, 3.49, 20.58]], "largest_force_eV_per_A": 0.058}, "run_times": ["structure search with the learned potential PET-MAD and D3 (98 atoms): 231 s on 16 vCPUs (AMD EPYC).", "r²SCAN+rVV10 relaxation of a slab in our DFT code, 3 runs (48 to 98 atoms): 57 to 528 s each on 16 vCPUs (AMD EPYC).", "r²SCAN+rVV10 single point of a slab in our DFT code, 3 runs (48 to 98 atoms): 35 to 201 s each on 16 vCPUs (AMD EPYC, Intel Xeon)."]}